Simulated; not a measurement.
{"formula": "Rb3Pu2ZrSe6", "space_group": "C2/m", "property": "orbital make-up of the electronic states", "method": {"name": "r²SCAN+rVV10, with Löwdin's projections of the states", "program": "our DFT code", "known_error": "In our tests on 61 crystals, our DFT code and VASP agreed within 0.05 eV on a centre and 1 point on a share nine times in ten, but another choice of orbitals often changes a share by 10 to 60% of itself, and typically moves a centre by 0.1 eV, or by 0.3 for an early metal's d and 0.7 for a metal's p."}, "notes": ["Our DFT code projects the states on free atoms' orbitals, made orthogonal by Löwdin's method, and our own script averages over energy, so counts and shares are approximate.", "A shell's centre is the mean energy of the middle 80% of its filled states, over all its element's atoms, and its marks are the means around their 10% and 90% points. Its count includes its share of the bonds, so a formally empty shell has one too.", "Energies are from the Fermi level, and states are counted down to −12 eV, or −17 for Rb 4p, Pu 6d, Zr 4d and Se 4p. A shell may have gaps between its marks, so its centre is a mean and needn't be a level. Weight in a distant band can pull a mark far out, and the centre too.", "In reality the 5f states of Pu are much changed by spin–orbit coupling and by correlation, which are left out, so their figures are only a rough guide.", "Densities of states are of both spins, and are converged to about 5%, except beside narrow peaks and in dips. Those at the Fermi level are averaged over about 0.1 eV, so beside a steep edge they take in its tail.", "The empty d shell of Rb isn't projected on, though those of Ca, Sr and Ba are. So the other atoms' figures take in part of that weight, and can read up to about a fifth higher than they would beside one of those three.", "The rest of the states lies in shells that aren't named, such as most elements' outer s, or in no orbital, as between the atoms. Most metals' empty p shells aren't projected on, so their neighbours' counts and shares take in part of that weight.", "The d shell of Pu is wide enough to take in part of the neighbours' states, so its weight in the filled states and at the Fermi level can be too high.", "These states are calculated without spin–orbit coupling, which would split Rb 4p and Se 4p.", "The remaining notes are on the crystal's structure and ground state.", "A partly filled 5f shell has several states in r²SCAN, and a calculation can end in one that is up to 0.1 eV per atom above the lowest, with another gap and another ranking of the magnetic orders. In our tests, r²SCAN's volumes for metals with moments on plutonium ran from 6% too small to 10% too large.", "The ground state's moments on plutonium are the spins alone, without the orbital moments that spin–orbit coupling brings. The real moments on plutonium, and their order, may be quite different, and in many such metals they vanish.", "DFT can miss strong correlation in the 5f bands of plutonium, so the real states at the Fermi level may be quite different.", "r²SCAN+rVV10 can give a metal moments that are too large, or that the real one lacks, and can choose the wrong order."], "caution": "The crystal's structure or ground state is in some doubt; see the notes after the results.", "structure": {"cell": {"a": 7.24, "b": 12.697, "c": 8.25, "beta": 107.36}, "sites": [["Rb", "2a", 0, 0, 0], ["Rb", "4g", 0, 0.3282, 0], ["Pu", "4h", 0, 0.1657, 0.5], ["Zr", "2d", 0, 0.5, 0.5], ["Se", "4i", 0.2515, 0, 0.6994], ["Se", "8j", 0.2217, 0.3439, 0.6966]], "relaxed_in": "r²SCAN+rVV10", "starting_structure": "a calculated one from the Alexandria database"}, "values": {"filled_shells": {"Rb 4p": {"electrons_per_atom": 6.0, "centre_eV": -12.48, "lower_mark_eV": -13.0, "upper_mark_eV": -12.3}, "Pu 6d": {"electrons_per_atom": 1.9, "centre_eV": null, "lower_mark_eV": null, "upper_mark_eV": -2.7}, "Pu 5f": {"electrons_per_atom": 5.5, "centre_eV": -0.99, "lower_mark_eV": -2.3, "upper_mark_eV": -0.5}, "Zr 4d": {"electrons_per_atom": 2.6, "centre_eV": null, "lower_mark_eV": null, "upper_mark_eV": -0.9}, "Se 4p": {"electrons_per_atom": 4.7, "centre_eV": -3.52, "lower_mark_eV": -4.7, "upper_mark_eV": -2.6}}, "states_at_the_fermi_level_per_eV_per_atom": 0.49, "mean_states_per_eV_per_atom_in_ranges_from_the_fermi_level": {"−1.5 to 0 eV": 0.55, "−0.3 to 0 eV": 0.27, "0 to 0.3 eV": 0.48, "0 to 1.5 eV": 0.5}, "shares_at_the_fermi_level_percent": {"Pu 5f": 64, "Zr 4d": 21, "Pu 6d": 7, "Se 4p": 4, "the rest": 4}, "states_at_the_fermi_level_per_eV_per_atom_of_its_element": {"Pu 6d": 0.2, "Pu 5f": 1.86, "Zr 4d": 1.25, "Se 4p": 0.041}}, "ground_state": {"method": "r²SCAN+rVV10", "program": "our DFT code", "energy_above_hull_meV_per_atom": 12, "magnetic_order": "ferromagnetic", "kind_of_order_is_decided_in_this_method": false}, "notes_on_the_results": {"notes": ["Part of Pu 6d lies far down, among the s bands, which pull its lower mark down to −13.7 eV, and can pull its centre too, which comes out at −5.46 eV, so neither is given as a value.", "Part of Zr 4d lies far down, among the s bands, which pull its lower mark down to −8.6 eV, and can pull its centre too, which comes out at −3.80 eV, so neither is given as a value.", "Within 1.5 eV of the Fermi level the density of states, per eV and atom and averaged over about 0.1 eV, is highest (1.50) at −0.65 eV. It stays above half of that from −0.78 to −0.53 eV. Unaveraged, it is under 0.002, as in a gap or a very light band, from about +1.13 to +1.43 eV.", "The remaining notes are on the crystal's structure and ground state.", "The magnetic order is undecided, since the lowest states are too close to rank with confidence."]}, "run_times": {"this_property": ["Our DFT code, r²SCAN+rVV10 single point with density of states (12 atoms, 180 k-points, 1,089-point k-mesh for the density of states, spin-polarised): 5.5 min on 16 vCPUs (Intel Xeon)."]}}